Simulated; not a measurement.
{"formula": "Sr2ZrO4", "space_group": "Pbam", "property": "point defect", "of": {"defect": "Zr on Sr's site"}, "method": {"name": "HSE06 supercell at one k-point, with the atoms held where r²SCAN left them after a search in PBEsol, and corrected for its size", "program": "VASP 6.6.1, with our DFT code for the band gap and the permittivities, and pydefect 0.10.1 for the correction"}, "notes": ["Charges from +2 to 0 were calculated, in a supercell of 84 atoms whose images lie 11.8 Å apart. There, at one mean-value k-point, away from Γ, VASP relaxed twelve defect structures with PBEsol, and then, with r²SCAN, the best at each charge that the defect held. A relaxation stops, often at its first step in the second functional, once it is predicted to gain under 4 meV more in the first or 8 meV in the second, and that gain is counted. One that runs out of steps may have up to 50 meV left. The size correction (after Kumagai and Oba) uses a static permittivity of 12 to 50 by axis.", "VASP then ran HSE06 on four of the defect's structures and on the perfect cell, with the atoms held. Those are the states that were stable in r²SCAN or might become so, with any other spin that lay lowest in PBEsol but that neither of the two could hold, and the hybrid hasn't tested any other charge. The valence-band top is the perfect cell's highest level, moved by r²SCAN's step from its k-point to the true top, and the gap of 5.1 eV is HSE06's by our DFT code.", "Each charge's spin was chosen at a k-point that splits degenerate levels, and in PBEsol unless another came close there, so a higher one may be the true one. Only the nearest neighbours are listed, so longer bonds may be left out.", "The remaining notes are on the crystal's structure and ground state.", "The gap in r²SCAN is typically 20 to 30% too narrow, by our tests."], "caution": "Some of these results are doubtful; see the notes after them.", "structure": {"cell": {"a": 6.052, "b": 10.252, "c": 3.381}, "sites": [["Sr", "4g", 0.0669, 0.3204, 0], ["Zr", "2b", 0, 0, 0.5], ["O", "4g", 0.2146, 0.0458, 0], ["O", "4h", 0.1322, 0.8139, 0.5]], "relaxed_in": "r²SCAN", "starting_structure": "a calculated one from the Open Quantum Materials Database"}, "values": {"host_band_gap_eV": 5.11, "stable_charges": null, "transition_levels": [{"charges": "+2/+1", "above_valence_band_eV": null, "below_conduction_band_eV": null}, {"charges": "+1/0", "above_valence_band_eV": null, "below_conduction_band_eV": null}]}, "ground_state": {"method": "r²SCAN", "program": "our DFT code", "energy_above_hull_meV_per_atom": 30, "magnetic_order": "none"}, "notes_on_the_results": {"notes": ["As the Fermi level rises through the gap, the defect's charge seems to go from +2 to +1, then 0. (+2/+1) isn't settled: at a charge of +1, the study in r²SCAN, with self-interaction taken out, traps its electron, and the hybrid binds it less than that study does, and by under 0.6 eV if at all, on a structure from that study. Whatever that state's energy, the charges +2 and 0 cross 4.77 eV above the valence-band top and 0.34 eV below the conduction-band bottom. (+1/0) isn't settled: at a charge of +1, the study in r²SCAN, with self-interaction taken out, traps its electron, and the hybrid binds it less than that study does, and by under 0.6 eV if at all, on a structure from that study. The charge of 0 may not be stable at all, since the state at a charge of +1 may lie lower. No negative state was found to be stable in the gap.", "Counting from the valence-band top, the study from r²SCAN's energies, in the same gap, has (+2/+1) at 4.39 eV; (+1/0) unsettled at 5.01 eV. That study's energy at a charge of +1 isn't plain r²SCAN's, whose self-interaction tends to spread a carrier. The trapped electron's energy is taken from its orbital, as calculated in the same structure without that carrier.", "At a charge of +2, it has 7 O at 2.15 to 3.07 Å, where Sr had 7 O at 2.49 to 2.95 Å. At a charge of 0, with two unpaired electrons and 73% of the atoms' spin on one Zr, it has 7 O at 2.29 to 2.99 Å, where Sr had 7 O at 2.49 to 2.95 Å.", "With self-interaction taken out, the study in r²SCAN traps an electron 0.72 eV from the conduction-band bottom, at a charge of +1. Methods can differ by half an eV or more on such a carrier, even on one structure.", "Where Zr has a partly filled d or f shell, its levels are less sure, since its structures and spins come from semilocal functionals, and a hybrid too can misplace such a shell. No run was made at a negative charge, since the search stops where PBEsol shows no level of the defect's own for more electrons, so such a state isn't ruled out.", "These further numbers aren't settled. A state at a charge of +1 isn't counted, since a carrier is bound less than in r²SCAN with its self-interaction taken out. If it is counted, then by HSE06's own states, at +2, +1 and 0, (+2/+1) lies 0.42 eV below the conduction-band bottom, and (+1/0) lies 0.26 eV below the conduction-band bottom.", "HSE06 often makes so wide a gap too narrow, by a few tenths of an eV or, in the widest, by over 2 eV, so levels may lie further from one edge or both than is given, and one just inside the true gap may be missed.", "The remaining notes are on the crystal's structure and ground state.", "Another structure of this formula, one built by analogy in space group P4_2/ncm, lies 15 meV per atom below the crystal."], "on_the_method": {"known_error": "This sort of defect wasn't checked systematically, but donors' levels deeper than 0.1 eV were 0.3 eV from measured ones on average, and anion vacancies' 0.5 eV."}}, "run_times": {"this_property": ["Our DFT code, r²SCAN single point (14 atoms, 48 k-points): 11 s on 4 vCPUs (AMD EPYC).", "Our DFT code, HSE06 single point with band energies (14 atoms, 30 k-points, bands at 3 k-points): 43 s on 16 vCPUs (AMD EPYC).", "Our DFT code, r²SCAN single point with band energies (14 atoms, 135 k-points, bands at 4 k-points): 17 s on 4 vCPUs (AMD EPYC).", "Our DFT code, r²SCAN DFPT Γ-point phonons, permittivity and Born charges with their ground state (14 atoms, 48 k-points, further k-points of its own for the field's response): 21 s on 16 vCPUs (AMD EPYC).", "pydefect, finite-size charge corrections, 17 runs: 2 to 9 s each on 4 vCPUs, summing to 68 s.", "Its runs, timed or not, include those on the perfect crystal, and the semilocal search for the defect's structures."]}}